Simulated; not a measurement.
{"formula": "RuGa", "space_group": "Pm-3m", "property": "relaxed structure and ground state", "method": {"name": "LDA", "program": "dft", "in_general": "The crystal is relaxed with density functional theory in a plane-wave PAW code, using LDA, the local density approximation, with spin. DFT starts from a learned potential's guess (PET-MAD or PET-OMat) where that lies near the starting structure, and from the starting structure too where the guess goes far. A few collinear magnetic orders are tried wherever a moment survives, and the relaxation keeps the starting symmetry unless such an order lowers it. All this is at 0 K, for perfectly ordered crystals, without zero-point energy, spin–orbit coupling, a Hubbard U or long-range dispersion forces.", "caveats": ["Its PAW files were made for PBE, and in tests two programs' LDA formation energies typically differed by 0.01 eV per atom, and by 0.02 in oxides."]}, "structure": {"cell": {"a": 2.966}, "sites": [["Ru", "1a", 0, 0, 0], ["Ga", "1b", 0.5, 0.5, 0.5]], "relaxed_in": "LDA", "starting_structure": "a measured one from the Crystallography Open Database", "before_relaxation": {"space_group": "Pm-3m", "cell": {"a": 3.01}, "sites": [["Ru", "1a", 0, 0, 0], ["Ga", "1b", 0.5, 0.5, 0.5]]}}, "values": {"volume_Å3_per_atom": 13.05, "density_g_per_cm3": 10.87, "formation_energy_eV_per_atom": -0.304, "band_gap_eV": 0.0, "magnetic_order": "none"}, "measured": ["Measured at an unlisted temperature: a = 3.010 Å (Monatshefte für Chemie 94, 838, 1963; COD 1523920). The relaxed volume is 4.3% smaller."], "notes_on_the_results": {"notes": ["Relaxed RuGa: space group Pm-3m, 2 atoms in the primitive cell, 13.05 Å³ per atom, 10.87 g/cm³", "Neighbours: Ru has 8 Ga at 2.57 Å and 6 Ru at 2.97 Å. Ga has 8 Ru at 2.57 Å and 6 Ga at 2.97 Å.", "Formation energy: −0.304 eV per atom, from hcp Ru (space group P6_3/mmc) and α-Ga (space group Cmce).", "Magnetism: no moments. No lower state came from starting with parallel or opposed spins.", "Band gap (LDA): none, so it is a metal. The density of states at the Fermi level, averaged over about 0.1 eV, is 0.88 per eV per atom."]}, "run_times": {"this_calculation": ["LDA single point, 7 runs: from 2 s (2 atoms, 500 k-points, spin-polarised) to 8 s (4 atoms, 1,024 k-points, spin-polarised, light settings) on 4 vCPUs (Intel Xeon), summing to 29 s.", "LDA relaxation, 2 runs (2 atoms, 4 steps): 6 s (3,456 k-points) and 12 s (8,788 k-points) on 4 vCPUs (Intel Xeon).", "LDA single point with band energies (2 atoms, 13×13×13 k-mesh, bands at 288 k-points): 3 s on 4 vCPUs (Intel Xeon).", "Together these used 3.3 vCPU-minutes."]}}